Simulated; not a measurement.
{"material": "amorphous SiO₂/largely crystalline HfO₂ with an oxide layer of 50% Nb and 50% P", "family": "dipole layers between amorphous silica and largely crystalline hafnia", "design": {"dopant": "P", "codopant": "Nb", "share": 50}, "added_cations_1e14_per_cm2": {"Nb": 3.63, "P": 3.63}, "method": "Learned potentials made this structure. NEP89 quenched the two films, and PET-MAD relaxed them, and then, with every mass set to 25 u, melted the middle of the stack at 5000 K, held it at 3200 K for 4.5 ps, cooled it to 1400 K in 9 ps and then to 100 K, and relaxed it. r²SCAN at 500 eV (PAW, Γ point, dipole correction) then relaxed it for up to 12 steps, towards 0.12 eV/Å. Atoms tagged 0 stayed where the potentials put them, and those tagged 2 moved as one body. The undoped stacks' and crystalline oxides' values were calculated beforehand in the DFT code, with the same PAW files. A threshold shift is the vacuum step of a blank, which is the same stack with a layer of HfO₂, less this stack's. In trials with P alone, no chain of bonds joined the silica to the hafnia in 3 of 16 cells. The shift of such a cell is that of two separate faces with the oxide between them, and not of a bonded gate stack.", "check_against_measurements": "This method missed its check: for six elements, differences between mean shifts were 0.32 V off, where 0.25 was allowed and predicting no change gives 0.44. That supports a large change's direction, and not its size. The other quantities are unchecked. No measured shift was compared for Nb. No measured shift was compared for P.", "limits": "There is no silicon channel, gate metal or fixed charge, and the layer was put at the interface by hand. The potentials have no explicit long-range electrostatics. PET-MAD's energies favour large dipoles more than r²SCAN's do, so it probably exaggerates differences between layers. The slab's free faces can set its gap. The melt's height is fixed by an assumed volume for each oxide, which the added thickness mostly repeats.", "note": "This is one small glass. Its step scatters from glass to glass by 0.6 to 1.2 V, depending on the layer, so only the mean of many is a prediction. A state's shares are as the DFT code divides it among the atoms, and another division would give other shares.", "zero_of_the_shifts": "The blank only adds HfO₂ to HfO₂, which should shift nothing, yet its vacuum step lies 0.26 ± 0.05 V from that of the stack with no layer, for an unknown cause. So the zero of these shifts is unsure by about that much, and those from the blank were mostly more negative than the measured ones.", "threshold_shift_of_all_cells_V": {"mean": -0.368, "standard_error": 0.099, "cells": 125, "mean_from_the_stack_with_no_layer": -0.098}, "r2SCAN": {"vacuum_step_hafnia_less_silica_eV": -2.209, "slab_gap_eV": 2.512, "highest_filled_state_shares": {"O": 0.93, "Si": 0.0, "Hf": 0.01, "P": 0.04, "Nb": 0.01}, "lowest_empty_state_shares": {"O": 0.35, "Si": 0.0, "Hf": 0.05, "P": 0.0, "Nb": 0.6}, "threshold_shift_V": 0.617, "largest_force_left_eV_per_angstrom": 0.119, "dopants": {"Nb": {"effective_coordination_number": 5.32, "oxygen_bond_angstrom": 1.967, "share_of_its_oxygens_on_Si": 0.05, "share_of_its_oxygens_on_Hf": 0.75}, "P": {"effective_coordination_number": 3.85, "oxygen_bond_angstrom": 1.538, "share_of_its_oxygens_on_Si": 0.07, "share_of_its_oxygens_on_Hf": 0.4}}, "Si_O_Si_bridges": 47, "oxygens_on_one_Si": 2, "O_O_bonds": 0}, "structure_from_the_learned_potentials": {"cell_angstrom": [10.5, 10.5, 30.0], "elements": "O O O Si O O Si O O Si Si Si O O Si Si O Si O Si O Si Si Si O O Si O Si O O O Si Si O O Si O O Si O O Si O O O O O O O O O O Si O Si Si O O Si O O O O O O O O Si O O O O O O O Hf Hf Hf Hf Hf Hf O Hf O Hf O O O O Hf O Hf O O O Hf O O Hf O O O O O O Hf Hf O O O O Hf Hf O O O O O O O O O O Hf O O O O O Hf Hf Hf Hf O Hf O Hf O O O O O Hf O P O O P Nb O O O O O P Nb O P O Nb O O O O O O O O O Nb O", "tags": "1001000010000011101111011111001000101000010000101111001100011000011101012112222121111112122211222211221111112121212121112122212122112222121212211111111111111111111111111111", "positions_angstrom": [[1.356, 10.318, 12.797], [1.394, 6.51, 7.427], [8.62, 4.161, 5.17], [0.576, 6.581, 10.899], [8.257, 10.079, 8.709], [5.277, 7.773, 5.641], [3.845, 8.242, 6.209], [9.301, 0.424, 6.608], [4.984, 8.34, 10.168], [4.896, 7.31, 8.92], [1.675, 0.043, 8.795], [8.517, 4.153, 8.298], [9.757, 8.275, 7.341], [2.667, 0.768, 7.758], [8.429, 10.126, 10.344], [7.087, 2.424, 11.049], [5.755, 2.36, 11.97], [6.628, 7.547, 6.495], [4.345, 5.912, 9.567], [2.944, 0.156, 12.951], [4.077, 2.089, 9.947], [7.401, 7.859, 12.248], [4.367, 3.67, 6.212], [4.585, 8.21, 11.752], [7.82, 0.988, 10.973], [9.984, 5.624, 11.623], [8.474, 5.137, 11.228], [0.972, 8.009, 11.604], [2.022, 5.938, 6.044], [6.277, 7.185, 8.062], [9.962, 10.063, 10.846], [3.202, 4.806, 6.078], [3.911, 0.792, 6.748], [8.727, 9.536, 7.259], [6.527, 2.7, 9.52], [3.847, 7.892, 7.813], [0.896, 9.631, 11.402], [3.892, 2.138, 5.79], [4.679, 3.568, 7.802], [0.535, 7.675, 8.148], [0.061, 2.708, 6.338], [8.033, 3.614, 11.649], [7.195, 4.681, 5.84], [7.486, 8.92, 6.428], [1.434, 8.998, 8.391], [0.747, 5.16, 5.328], [8.29, 8.37, 13.525], [3.81, 9.864, 5.967], [10.438, 7.051, 9.494], [7.752, 8.812, 10.986], [5.884, 8.145, 12.688], [3.293, 1.658, 12.478], [7.202, 4.192, 7.378], [10.064, 4.243, 5.989], [7.503, 6.336, 11.714], [3.479, 5.601, 10.931], [5.148, 2.332, 8.73], [7.341, 6.294, 5.779], [0.371, 0.977, 8.594], [4.217, 2.571, 11.506], [1.969, 10.363, 10.371], [2.702, 7.331, 5.455], [9.688, 4.899, 7.441], [8.979, 2.593, 8.414], [5.714, 4.137, 5.362], [1.891, 5.679, 10.644], [3.819, 4.148, 11.549], [8.346, 5.021, 9.617], [9.943, 1.676, 7.463], [3.784, 6.819, 11.958], [5.21, 1.019, 7.744], [3.793, 9.53, 12.185], [9.949, 0.84, 24.83], [9.498, 9.261, 15.537], [9.945, 4.361, 21.222], [1.2, 3.233, 22.814], [2.952, 4.65, 23.296], [1.199, 1.988, 24.402], [8.205, 7.232, 24.405], [6.166, 8.427, 17.492], [6.451, 4.651, 23.295], [8.309, 2.769, 20.712], [3.774, 6.159, 15.456], [8.175, 8.274, 20.656], [8.562, 4.196, 19.158], [3.055, 0.336, 19.457], [3.1, 0.557, 17.293], [8.211, 8.482, 22.823], [4.476, 4.584, 19.184], [1.201, 5.761, 23.015], [9.952, 9.896, 23.308], [1.203, 8.482, 22.822], [1.183, 2.818, 20.747], [7.511, 9.138, 18.897], [9.955, 8.528, 24.785], [2.951, 8.53, 24.778], [8.201, 1.985, 24.4], [2.949, 3.283, 24.771], [6.525, 4.371, 20.907], [4.724, 8.242, 20.794], [9.95, 3.281, 24.776], [4.7, 0.512, 23.012], [10.0, 1.82, 20.933], [4.797, 9.401, 19.145], [6.484, 1.804, 21.015], [9.861, 9.43, 21.005], [4.685, 4.74, 16.891], [2.678, 5.545, 19.525], [4.702, 5.765, 23.007], [8.145, 5.772, 14.273], [6.448, 3.282, 24.766], [2.917, 4.342, 21.179], [2.949, 9.898, 23.304], [6.468, 0.455, 19.418], [2.956, 6.088, 24.824], [6.388, 3.834, 17.939], [8.203, 0.508, 23.016], [8.32, 6.611, 19.238], [1.036, 4.333, 19.3], [2.953, 9.625, 21.177], [2.95, 0.842, 24.827], [6.513, 9.601, 21.171], [1.198, 0.51, 23.017], [4.698, 3.238, 22.812], [6.45, 9.899, 23.304], [3.004, 1.812, 20.98], [6.452, 6.088, 24.823], [8.018, 1.342, 16.451], [8.206, 3.233, 22.814], [8.203, 5.761, 23.012], [1.599, 2.309, 17.125], [4.705, 2.991, 20.658], [4.699, 1.988, 24.396], [4.704, 7.234, 24.402], [9.951, 6.086, 24.828], [9.952, 4.648, 23.3], [6.151, 10.453, 17.083], [1.202, 7.233, 24.406], [3.171, 6.382, 17.712], [6.453, 8.53, 24.776], [5.818, 6.43, 17.855], [4.702, 8.487, 22.82], [6.448, 0.842, 24.824], [1.14, 8.435, 20.576], [10.229, 3.055, 17.162], [6.7, 0.798, 15.851], [1.652, 9.449, 18.982], [9.873, 6.958, 21.134], [3.257, 7.218, 16.394], [9.965, 5.67, 19.783], [3.066, 3.563, 16.812], [8.054, 3.415, 15.312], [3.035, 7.126, 20.665], [8.226, 5.157, 16.824], [1.944, 7.968, 16.064], [7.634, 4.931, 15.353], [8.394, 3.097, 17.237], [4.771, 1.56, 19.183], [8.188, 8.961, 14.971], [7.938, 1.761, 18.912], [2.258, 9.982, 16.074], [0.975, 0.751, 15.924], [1.563, 1.74, 18.984], [6.22, 6.989, 20.462], [0.916, 6.806, 19.214], [4.228, 8.413, 16.607], [7.252, 8.091, 15.876], [3.218, 10.393, 14.548], [5.698, 1.725, 15.329], [6.073, 4.887, 15.479], [6.747, 5.31, 19.164], [7.209, 10.25, 14.747]]}, "structure_after_r2SCAN": {"cell_angstrom": [10.5, 10.5, 30.0], "elements": "O O O Si O O Si O O Si Si Si O O Si Si O Si O Si O Si Si Si O O Si O Si O O O Si Si O O Si O O Si O O Si O O O O O O O O O O Si O Si Si O O Si O O O O O O O O Si O O O O O O O Hf Hf Hf Hf Hf Hf O Hf O Hf O O O O Hf O Hf O O O Hf O O Hf O O O O O O Hf Hf O O O O Hf Hf O O O O O O O O O O Hf O O O O O Hf Hf Hf Hf O Hf O Hf O O O O O Hf O P O O P Nb O O O O O P Nb O P O Nb O O O O O O O O O Nb O", "tags": "1001000010000011101111011111001000101000010000101111001100011000011101012112222121111112122211222211221111112121212121112122212122112222121212211111111111111111111111111111", "positions_angstrom": [[1.434, 10.304, 12.813], [1.394, 6.51, 7.427], [8.62, 4.161, 5.17], [0.586, 6.595, 10.907], [8.257, 10.079, 8.709], [5.277, 7.773, 5.641], [3.845, 8.242, 6.209], [9.301, 0.424, 6.608], [5.037, 8.341, 10.157], [4.896, 7.31, 8.92], [1.675, 0.043, 8.795], [8.517, 4.153, 8.298], [9.757, 8.275, 7.341], [2.667, 0.768, 7.758], [8.445, 10.1, 10.339], [7.096, 2.393, 11.037], [5.77, 2.381, 11.972], [6.628, 7.547, 6.495], [4.348, 5.919, 9.578], [3.019, 0.147, 12.922], [4.08, 2.106, 9.954], [7.457, 7.825, 12.213], [4.367, 3.67, 6.212], [4.652, 8.223, 11.736], [7.774, 0.926, 10.985], [10.003, 5.608, 11.605], [8.498, 5.102, 11.228], [0.962, 8.023, 11.621], [2.022, 5.938, 6.044], [6.277, 7.185, 8.062], [9.969, 10.094, 10.888], [3.202, 4.806, 6.078], [3.911, 0.792, 6.748], [8.727, 9.536, 7.259], [6.535, 2.682, 9.516], [3.847, 7.892, 7.813], [0.91, 9.646, 11.419], [3.892, 2.138, 5.79], [4.679, 3.568, 7.802], [0.535, 7.675, 8.148], [0.061, 2.708, 6.338], [8.077, 3.566, 11.624], [7.195, 4.681, 5.84], [7.486, 8.92, 6.428], [1.434, 8.998, 8.391], [0.747, 5.16, 5.328], [8.404, 8.319, 13.451], [3.81, 9.864, 5.967], [10.452, 7.052, 9.5], [7.82, 8.732, 10.929], [5.957, 8.168, 12.674], [3.324, 1.673, 12.496], [7.202, 4.192, 7.378], [10.064, 4.243, 5.989], [7.514, 6.27, 11.78], [3.501, 5.622, 10.95], [5.148, 2.332, 8.73], [7.341, 6.294, 5.779], [0.371, 0.977, 8.594], [4.233, 2.592, 11.507], [1.97, 10.368, 10.372], [2.702, 7.331, 5.455], [9.688, 4.899, 7.441], [8.979, 2.593, 8.414], [5.714, 4.137, 5.362], [1.916, 5.713, 10.674], [3.833, 4.167, 11.571], [8.338, 5.021, 9.62], [9.943, 1.676, 7.463], [3.844, 6.84, 11.972], [5.21, 1.019, 7.744], [3.866, 9.562, 12.108], [10.358, 0.702, 24.822], [9.808, 9.189, 15.348], [10.351, 4.25, 21.216], [1.609, 3.095, 22.806], [3.362, 4.512, 23.287], [1.609, 1.85, 24.394], [8.615, 7.094, 24.397], [6.527, 8.343, 17.485], [6.861, 4.513, 23.286], [8.717, 2.661, 20.696], [4.194, 6.07, 15.433], [8.588, 8.168, 20.64], [8.978, 4.099, 19.152], [3.469, 0.23, 19.434], [3.504, 0.461, 17.265], [8.62, 8.344, 22.814], [4.904, 4.485, 19.172], [1.611, 5.623, 23.007], [10.362, 9.758, 23.3], [1.612, 8.344, 22.814], [1.602, 2.71, 20.729], [7.896, 9.019, 18.894], [10.365, 8.391, 24.776], [3.36, 8.393, 24.77], [8.61, 1.847, 24.392], [3.358, 3.145, 24.762], [6.946, 4.254, 20.898], [5.136, 8.14, 20.785], [10.359, 3.143, 24.767], [5.11, 0.374, 23.003], [10.414, 1.718, 20.9], [5.197, 9.3, 19.13], [6.893, 1.685, 21.007], [10.267, 9.306, 20.997], [5.122, 4.63, 16.854], [3.103, 5.442, 19.502], [5.112, 5.627, 22.999], [8.645, 5.72, 14.301], [6.858, 3.144, 24.758], [3.334, 4.22, 21.16], [3.358, 9.761, 23.296], [6.88, 0.363, 19.396], [3.365, 5.95, 24.815], [6.806, 3.748, 17.92], [8.612, 0.371, 23.008], [8.73, 6.512, 19.254], [1.45, 4.241, 19.303], [3.367, 9.506, 21.164], [3.36, 0.704, 24.818], [6.913, 9.471, 21.169], [1.608, 0.372, 23.009], [5.108, 3.1, 22.803], [6.86, 9.762, 23.295], [3.419, 1.684, 20.981], [6.862, 5.95, 24.814], [8.421, 1.266, 16.428], [8.616, 3.095, 22.806], [8.613, 5.624, 23.003], [2.022, 2.196, 17.11], [5.11, 2.874, 20.646], [5.109, 1.85, 24.388], [5.113, 7.097, 24.393], [10.361, 5.948, 24.819], [10.362, 4.51, 23.291], [6.556, 10.389, 17.115], [1.612, 7.095, 24.398], [3.576, 6.284, 17.691], [6.863, 8.392, 24.767], [6.23, 6.341, 17.844], [5.111, 8.349, 22.811], [6.858, 0.704, 24.816], [1.564, 8.319, 20.555], [10.654, 2.951, 17.178], [7.067, 0.761, 15.886], [2.051, 9.351, 18.968], [10.292, 6.833, 21.142], [3.649, 7.113, 16.368], [10.386, 5.558, 19.783], [3.485, 3.467, 16.816], [8.485, 3.354, 15.303], [3.457, 7.011, 20.646], [8.67, 5.078, 16.838], [2.326, 7.838, 16.026], [8.092, 4.878, 15.356], [8.819, 3.018, 17.225], [5.18, 1.464, 19.171], [8.454, 8.913, 14.888], [8.343, 1.668, 18.895], [2.616, 9.858, 16.085], [1.304, 0.6, 16.003], [2.002, 1.659, 18.974], [6.596, 6.857, 20.442], [1.334, 6.704, 19.216], [4.589, 8.334, 16.592], [7.582, 8.049, 15.857], [3.42, 10.33, 14.489], [6.062, 1.734, 15.457], [6.534, 4.858, 15.465], [7.16, 5.219, 19.157], [7.482, 10.221, 14.742]]}, "run_times": ["melt and quench of 2 cells with the learned potential PET-MAD, 64 runs (172 atoms): 2,159 to 6,848 s each on 4 vCPUs (AMD EPYC, Intel Xeon).", "r²SCAN relaxation, 127 runs (172 atoms): 137 to 785 s each on 16 vCPUs (AMD EPYC, Intel Xeon).", "HSE06 single point, 4 runs (172 atoms): 536 to 922 s each on 16 vCPUs (AMD EPYC, Intel Xeon)."]}